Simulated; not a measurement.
{"formula": "Rb3La3PuS8", "space_group": "R-3m", "property": "band gap", "method": {"name": "HSE06, without phonons or spin–orbit coupling", "program": "dft", "known_error": "We have no test on such magnets, and in our tests on four magnetic dioxides of actinides HSE06 missed the measured gap by 0.3 eV on average."}, "notes": ["The least direct gap is taken within one spin.", "Spin–orbit coupling, which is left out, splits a partly filled f shell, and may change this gap markedly.", "Coordinates of k are in the reciprocal axes of the conventional cell.", "The remaining notes are on the crystal's structure and ground state.", "A partly filled 5f shell has several states in r²SCAN, and a calculation can end in one that is up to 0.1 eV per atom above the lowest, with another gap and another ranking of the magnetic orders.", "r²SCAN puts the filled 5f levels of plutonium too high and the empty ones too low, so the real gap may be much wider than r²SCAN's.", "r²SCAN+rVV10 can choose the wrong magnetic order, or give one to a crystal that really has none."], "caution": "The crystal's structure or ground state is in some doubt; see the notes after the results.", "values": {"band_gap_eV": 2.05, "gap_type": "indirect", "valence_top_at": "Γ", "conduction_bottom_at": "zone-boundary point k = (0, 0.5, 1)", "least_direct_gap_eV": 2.14, "least_direct_gap_at": "zone-boundary point k = (0, 0, 1.5)", "band_gap_with_spin_orbit_eV": null}, "structure": {"cell": {"a": 8.46, "c": 23.015}, "sites": [["Rb", "9d", 0.5, 0, 0.5], ["La", "9e", 0.5, 0, 0], ["Pu", "3a", 0, 0, 0], ["S", "6c", 0, 0, 0.2665], ["S", "18h", 0.1569, 0.8431, 0.0631]], "relaxed_in": "r²SCAN+rVV10", "starting_structure": "a calculated one from the Alexandria database"}, "ground_state": {"method": "r²SCAN+rVV10", "program": "dft", "energy_above_hull_meV_per_atom": 31, "band_gap_eV": 0.91, "band_gap_with_spin_orbit_eV": 0.76, "magnetic_order": "ferromagnetic", "kind_of_order_is_decided_in_this_method": false}, "notes_on_the_results": {"notes": ["Both edges belong to the majority spin.", "HSE06 with spin–orbit coupling isn't set up here for magnets. The change that the coupling makes in r²SCAN+rVV10 would leave a gap of 1.90 eV, but what it does to this partly filled shell there needn't hold in HSE06.", "The remaining notes are on the crystal's structure and ground state.", "The ground state's moments on plutonium are the spins alone, without the orbital moments that spin–orbit coupling brings. The real moments on plutonium, and their order, may be quite different, or they may vanish.", "The magnetic order is undecided, since the lowest states are too close to rank with confidence.", "The gap depends on the order: in r²SCAN+rVV10 and on the same k-points, another state, with opposed spins and no net moment, has a gap that is 0.09 eV wider.", "A run with spin–orbit coupling can settle in several states, so it was started both afresh and from the saved density of a run without the coupling. The start from the density gives the values with the coupling, since it ended 40 meV per Pu atom below the fresh start, which had a gap of 0.99 eV. These starts can't rule out a still lower state. Each run that read the density was on the DFT code, and its time includes a repeat of the run that saved it."]}, "run_times": {"this_property": ["HSE06 single point with band energies, 2 runs (15 atoms, 16 k-points, bands at 5 k-points, spin-polarised): 11 to 17 min each on 16 vCPUs (Intel Xeon).", "PBEsol+U single point, 3 runs (15 atoms, 6 k-points, spin-polarised): 15 s to 1.7 min each on 4 vCPUs (Intel Xeon), summing to 2.8 min.", "PBEsol+U search for the lowest filling of the orbitals (15 atoms, 6 k-points, spin-polarised, light settings): 2.1 min on 4 vCPUs (Intel Xeon).", "Together these used 7.7 vCPU-hours."]}}